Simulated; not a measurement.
{"formula": "MnNi6As", "space_group": "P4/mmm", "property": "orbital make-up of the electronic states", "method": {"name": "r²SCAN, with Löwdin's projections of the states", "program": "our DFT code", "known_error": "In our tests on 61 crystals, our DFT code and VASP agreed within 0.05 eV on a centre and 1 point on a share nine times in ten, but another choice of orbitals often changes a share by 10 to 60% of itself, and typically moves a centre by 0.1 eV, or by 0.3 for an early metal's d and 0.7 for a metal's p."}, "notes": ["Our DFT code projects the states on free atoms' orbitals, made orthogonal by Löwdin's method, and our own script averages over energy, so counts and shares are approximate.", "A shell's centre is the mean energy of the middle 80% of its filled states, over all its element's atoms, and its marks are the means around their 10% and 90% points. Its count includes its share of the bonds, so a formally empty shell has one too.", "Energies are from the Fermi level, and states are counted down to −12 eV, or −17 for As 4s and As 4p. A shell may have gaps between its marks, so its centre is a mean and needn't be a level. Weight in a distant band can pull a mark far out, and the centre too.", "Densities of states are of both spins, and are converged to about 5%, except beside narrow peaks and in dips. Those at the Fermi level are averaged over about 0.1 eV, so beside a steep edge they take in its tail.", "The rest of the states lies in shells that aren't named, such as most elements' outer s, or in no orbital, as between the atoms. Most metals' empty p shells aren't projected on, so their neighbours' counts and shares take in part of that weight.", "The remaining notes are on the crystal's structure and ground state.", "r²SCAN can give a metal moments that are too large, or that the real one lacks, and can choose the wrong order."], "values": {"filled_shells": {"Mn 3d": {"electrons_per_atom": 5.7, "centre_eV": -2.8, "lower_mark_eV": -4.7, "upper_mark_eV": -1.0}, "Ni 3d": {"electrons_per_atom": 8.8, "centre_eV": -2.26, "lower_mark_eV": -4.2, "upper_mark_eV": -0.9}, "As 4s": {"electrons_per_atom": 1.7, "centre_eV": -12.6, "lower_mark_eV": -13.8, "upper_mark_eV": -4.6}, "As 4p": {"electrons_per_atom": 3.8, "centre_eV": -5.72, "lower_mark_eV": -7.8, "upper_mark_eV": -2.0}}, "states_at_the_fermi_level_per_eV_per_atom": 0.55, "mean_states_per_eV_per_atom_in_ranges_from_the_fermi_level": {"−1.5 to 0 eV": 1.55, "−0.3 to 0 eV": 0.46, "0 to 0.3 eV": 0.7, "0 to 1.5 eV": 0.52}, "shares_at_the_fermi_level_percent": {"Ni 3d": 82, "As 4p": 5, "Mn 3d": 4, "As 4s": 1, "the rest": 9}, "states_at_the_fermi_level_per_eV_per_atom_of_its_element": {"Mn 3d": 0.17, "Ni 3d": 0.6, "As 4s": 0.025, "As 4p": 0.23}}, "structure": {"cell": {"a": 5.025, "c": 3.555}, "sites": [["Mn", "1a", 0, 0, 0], ["Ni", "2f", 0, 0.5, 0], ["Ni", "4k", 0.2493, 0.2493, 0.5], ["As", "1c", 0.5, 0.5, 0]], "relaxed_in": "r²SCAN", "starting_structure": "a calculated one from the Alexandria database"}, "ground_state": {"method": "r²SCAN", "program": "our DFT code", "energy_above_hull_meV_per_atom": 32, "magnetic_order": "ferromagnetic"}, "notes_on_the_results": {"notes": ["Within 1.5 eV of the Fermi level the density of states, per eV and atom and averaged over about 0.1 eV, is highest (3.41) at −1.10 eV. It stays above half of that from −2.23 to −0.88 eV, which reaches beyond those 1.5 eV. Within 1.5 eV of the Fermi level it is lowest (0.34) at +0.90 eV."]}, "run_times": {"this_property": ["Our DFT code, r²SCAN single point with density of states (8 atoms, 490 k-points, 3,211-point k-mesh for the density of states, spin-polarised): 33 s on 16 vCPUs (AMD EPYC)."]}}